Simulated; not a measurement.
{"formula": "GaF3", "space_group": "R-3c", "property": "an insulator's gap by GW with its levels iterated, and r²SCAN's screening held", "method": {"name": "evGW₀, starting from the crystal as relaxed in r²SCAN", "program": "VASP 6.6.1; our DFT code", "as_run": ["evGW₀, by VASP on top of our DFT code's G₀W₀, on the structure that r²SCAN relaxed in our DFT code, without spin–orbit coupling or phonons. The levels in G are iterated, while the orbitals and the screening stay r²SCAN's."], "by_quantity": ["band gap, least direct gap: evGW₀"], "in_general": "The quasiparticle levels are put back into the Green's function until they reproduce themselves, while the orbitals and the screening stay r²SCAN's. That suits s and p semiconductors, and fails where r²SCAN's bands are poor. Spin–orbit coupling and phonons are left out. On nine simple solids it missed measured gaps, with phonons' effect removed, by 0.1 eV on average and 0.4 at worst. Our DFT code calculates the first step and VASP the further cycles. Our own scripts extrapolate the first step in plane waves and k-points, add the cycles' change, and interpolate onto denser bands."}, "notes": ["evGW₀, by VASP on top of our DFT code's G₀W₀, on the structure that r²SCAN relaxed in our DFT code, without spin–orbit coupling or phonons. The levels in G are iterated, while the orbitals and the screening stay r²SCAN's."], "values": {"band_gap_by_evGW₀_in_eV": 10.76, "least_direct_gap_by_evGW₀_in_eV": 10.81}, "structure": {"cell": {"a": 4.937, "c": 13.103}, "sites": [["Ga", "6b", 0, 0, 0], ["F", "18e", 0.3807, 0, 0.25]], "relaxed_in": "r²SCAN", "starting_structure": "a measured one from the Crystallography Open Database"}, "notes_on_the_results": {"notes": ["Band gap by evGW₀: 10.76 eV, indirect, from a point near k = (0.15, 0.11, 0.04) to Γ. The least direct gap is 10.81 eV, at Γ. Other k-points, in another valley or along a flat band, lie so near an edge in energy that whether the gap is direct is too close to tell. Here k is in the reciprocal axes of the conventional cell.", "Between the two edge states r²SCAN gives a gap of 6.22 eV, one step of GW from it gives 10.19 and evGW₀ gives 10.76.", "One step keeps only the share Z of the correction, 0.81 at the top and 0.88 at the bottom, and iterating the levels restores part of the rest.", "Convergence: the first step is our DFT code's, extrapolated in its k-mesh and basis, with a remainder that is fitted to higher cutoffs in small cells. What the cycles add to it is VASP's, on 27 k-points with the screening cut off at 100 eV. The numerical error is about ±0.12 eV, its largest part from the first step's extrapolations."], "on_the_method": {"caveats": ["The numerical error is about ±0.12 eV, its largest part from the first step's extrapolations."], "uncertainty_of_the_calculation": {"band gap": "0.12 eV"}}}, "run_times": {"this_calculation": ["Our DFT code, G₀W₀@r²SCAN quasiparticle energies with their ground state, 5 runs (8 atoms): from 16 s (2×2×2 k-mesh, 243 bands, 100 eV screening cutoff) to 3.1 min (4×4×4 k-mesh, 243 bands, 100 eV screening cutoff) on 4 vCPUs, summing to 7.6 min.", "Our DFT code, G₀W₀@r²SCAN quasiparticle energies with their ground state (8 atoms, 2×2×2 k-mesh, 1,717 bands, 400 eV screening cutoff): 4.8 min on 16 vCPUs (AMD EPYC).", "Our DFT code, r²SCAN single point with band energies (8 atoms, 100 k-points, bands at 14 k-points): 2 s on 4 vCPUs (AMD EPYC)."]}}